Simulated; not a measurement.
{"formula": "La3RuI3", "space_group": "P2_1/m", "property": "Bader charges", "method": {"name": "r²SCAN+rVV10, with Bader's analysis of the density", "program": "our DFT code", "known_error": "In our tests on over 100 crystals, our DFT code's and VASP's mean charges of an element differed by 0.01 e in the median, and by about 0.3 e at most, in perchlorates, where our DFT code's match a calculation with all the electrons."}, "notes": ["Sites are numbered by element in the order of the structure's list, and are given only where an element's atoms differ by 0.05 e or more.", "A Bader charge is not an oxidation state: in a salt it's usually smaller, and in an alloy it also counts how the atoms share the space.", "Our own script averages the atoms' charges, and gives any maximum of the density on a bond between two like atoms of a non-metal or metalloid to those atoms.", "Electrons between the atoms, as in an electride, count as an atom's unless the density has a maximum there.", "The values leave out spin–orbit coupling."], "caution": "The crystal's structure or ground state is in some doubt; see the notes after the results.", "structure": {"cell": {"a": 9.445, "b": 4.363, "c": 12.378, "beta": 93.4}, "sites": [["La", "2e", 0.0977, 0.25, 0.396], ["La", "2e", 0.1185, 0.25, 0.8334], ["La", "2e", 0.6792, 0.25, 0.3762], ["Ru", "2e", 0.1164, 0.25, 0.6336], ["I", "2e", 0.1376, 0.25, 0.12], ["I", "2e", 0.6091, 0.25, 0.6385], ["I", "2e", 0.6257, 0.25, 0.114]], "relaxed_in": "r²SCAN+rVV10", "starting_structure": "a measured one from the Crystallography Open Database"}, "values": {"mean_charges_e": {"La": 1.39, "Ru": -2.0, "I": -0.72}, "charges_of_unlike_sites_e": {"La1": 1.3, "La2": 1.42, "La3": 1.45, "I1": -0.72, "I2": -0.78, "I3": -0.67}, "mean_basin_volumes_Å3": {"La": 25.0, "Ru": 33.2, "I": 48.4}}, "ground_state": {"method": "r²SCAN+rVV10", "program": "our DFT code", "energy_above_hull_meV_per_atom": 0, "magnetic_order": "none"}, "notes_on_the_results": {"notes": ["The remaining notes are on the crystal's structure and ground state.", "Learned potentials relaxed some other structures of this formula and put them higher, and DFT didn't calculate them, so one may still be lower.", "The ground state's bands, in r²SCAN+rVV10, touch or overlap only slightly, and that functional can close a real gap."]}, "run_times": {"this_property": ["Our DFT code, r²SCAN+rVV10 single point with Bader charges (14 atoms, 72 k-points): 27 s on 16 vCPUs (AMD EPYC)."]}}